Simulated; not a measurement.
{"material": "V₃B₂ on BeTe(110)", "family": "metallic compounds on III–V and II–VI semiconductors", "design": {"semiconductor": "BeTe", "face": "(110)", "contact": "V3B2"}, "name": "V₃B₂ on BeTe(110)", "semiconductor": "BeTe", "semiconductor_face": "(110)", "contact": "V3B2", "contact_structure": "relaxed from COD 1510850", "contact_space_group": "P4/mbm", "spin": "none, so any magnetic order is left out", "terminating_element": null, "segregated_element": null, "method": "Periodic cells of alternating semiconductor and contact, each with two interfaces and its own orientation of the contact, which takes the strain. The learned potential PET-MAD chose each cell's endings and arrangement. Our DFT code then relaxed all but the semiconductor's middle in r²SCAN (PAW, 480 eV). A barrier joins r²SCAN's Fermi level to the bulk's HSE06 band edges through the electrostatic potential in that middle, with spin–orbit coupling in the valence edge. It and the interface energy are means of the cell's two interfaces. The interface energy is against the bulk semiconductor and the strained contact, whose strain energy is the learned potential's, at the chemical potentials given, which are in the middle of any range that is left free, and against the pure element for any added atoms. That with no reservoir has each cell at the potentials that favour it least, of those that the two crystals allow. A relaxation has settled once its forces are under 0.12 eV/Å and the next step promises under 0.03 eV, or once they are under 0.35 eV/Å and two steps have gained under 0.03 eV.", "check_against_measurements": {"summary": "This method failed its comparison with measurements on such contacts. Against 47 published barriers of cleanly laid contacts on III–V crystals, nearly all pure metals and two on an antimony-covered face, it was 0.30 eV off (root mean square), and 0.19 eV too low on average. The difference between two contacts on one crystal was 0.22 eV off, which is worse than the 0.17 eV of predicting none, though the difference between two semiconductors under one metal did beat that. These compounds, the ordered alloys and interface energies are unchecked. So these values are this method's, and aren't known to be a real contact's.", "properties": {}}, "notes": ["with one cell, the barrier is that of the arrangement found, and another search could give a different one", "every interface is clean and at 0 K; the search lets the outer 3 to 4 Å of each crystal mix, which for a reactive metal can take up most or all of the contact, as that may be only 11 Å thick", "the search is short and can miss the lowest arrangement, and the barriers have no image lowering or band bending", "the k-mesh is shifted to leave out the zone's centre, so states at a band's very edge aren't sampled; a negative barrier means that the Fermi level lies in the band, and its size is rough", "VASP supplied the band edges' small steps from the k-mesh to the true extrema, and the spin–orbit shift", "the comparison with measurements above has no II–VI crystal; in a separate one, electron barriers on ZnS, ZnTe and CdTe were nearly 0.4 eV too low"], "caution": "Some of these results are doubtful; see the notes after them.", "electron_barrier_eV": 1.24, "hole_barrier_eV": 1.17, "hse06_band_gap_eV": 2.41, "interface_energy_J_per_m2": 2.24, "interface_energy_with_no_reservoir_J_per_m2": 3.19, "values_are": "means over the cells", "cells_without_a_result": 0, "barrier_standard_error_eV": 0.14, "barrier_standard_error_is": "from the 0.14 eV by which such a contact's cells usually scatter", "chemical_potentials_against_the_elements_eV": {"Be": -0.47, "Te": -0.47, "V": -0.66, "B": -0.99}, "cells": [{"contact_face": "(100)", "contact_strains_percent": [-0.1, -0.7], "area_angstrom2": 68.0, "formula": "B32Be33Te39V56", "electron_barrier_eV": 1.24, "hole_barrier_eV": 1.17, "interface_energy_J_per_m2": 2.24, "k_mesh": [6, 2, 1], "largest_force_eV_per_angstrom": 0.086, "relaxation_settled": true, "thickest_mixed_layer_angstrom": 0.0, "contact_atoms": 88, "contact_atoms_over_3.6_angstrom_from_the_semiconductors": 60, "structure_from_the_learned_potential": {"lattice_angstrom": [[0.0, 5.66, 0.0], [-12.007, 0.0, 0.0], [-1.014, -2.842, 38.007]], "species": ["V", "V", "V", "V", "B", "B", "B", "B", "V", "V", "V", "V", "B", "B", "B", "B", "V", "V", "V", "V", "V", "V", "V", "V", "Te", "Te", "Te", "Te", "Te", "Te", "Be", "Be", "Be", "Be", "Be", "Be", "Te", "Te", "Te", "Te", "Te", "Te", "Be", "Be", "Be", "Te", "Te", "Te", "Be", "Be", "Be", "Te", "Te", "Te", "Be", "Be", "Be", "Te", "Te", "Te", "Be", "Be", "Be", "Te", "Te", "Te", "Be", "Be", "Be", "Te", "Te", "Te", "Be", "Be", "Be", "Te", "Te", "Te", "Be", "Be", "Be", "Te", "Te", "Te", "Be", "Be", "Be", "Be", "Be", "Be", "Te", "Te", "Te", "Te", "Te", "Te", "V", "V", "V", "V", "V", "V", "V", "V", "B", "B", "B", "B", "V", "V", "V", "V", "B", "B", "B", "B", "V", "V", "V", "V", "V", "V", "V", "V", "B", "B", "B", "B", "V", "V", "V", "V", "B", "B", "B", "B", "V", "V", "V", "V", "V", "V", "V", "V", "B", "B", "B", "B", "V", "V", "V", "V", "B", "B", "B", "B", "V", "V", "V", "V"], "cartesian_positions_angstrom": [[-11.503, 1.404, -15.798], [-8.491, 1.404, -15.805], [-5.501, 1.403, -15.716], [-2.494, 1.404, -15.708], [-9.997, 3.064, -15.482], [-7.01, 3.061, -15.367], [-0.981, 3.062, -15.356], [-3.999, 3.062, -15.301], [-9.996, 5.267, -14.726], [-0.963, 5.257, -14.626], [-7.026, 5.257, -14.636], [-3.998, 5.255, -14.586], [-9.996, 1.806, -14.263], [-7.053, 1.785, -14.128], [-0.938, 1.785, -14.121], [-3.999, 1.782, -14.064], [-11.414, 3.356, -13.872], [-8.578, 3.359, -13.876], [-5.548, 3.32, -13.724], [-2.447, 3.317, -13.72], [-11.345, 0.836, -12.952], [-8.652, 0.843, -12.949], [-5.58, 0.764, -12.909], [-2.415, 0.766, -12.903], [-7.399, 4.391, -11.854], [-3.999, 4.436, -11.841], [-0.596, 4.39, -11.854], [-10.002, 1.369, -10.298], [-5.967, 1.489, -10.015], [-2.029, 1.489, -10.015], [-7.93, 5.762, -9.855], [-0.066, 5.76, -9.855], [-3.998, 5.795, -9.72], [-10.003, 2.805, -8.052], [-5.996, 2.852, -7.98], [-2.004, 2.853, -7.979], [-8.021, 4.219, -7.997], [-11.983, 4.218, -7.995], [-4.0, 4.223, -7.926], [-2.001, 1.415, -6.004], [-10.006, 1.415, -6.004], [-6.004, 1.415, -6.004], [0.0, 0.0, -6.004], [-8.005, 0.0, -6.004], [-4.002, 0.0, -6.004], [0.0, 4.245, -4.002], [-8.005, 4.245, -4.002], [-4.002, 4.245, -4.002], [-10.006, 2.83, -4.002], [-6.004, 2.83, -4.002], [-2.001, 2.83, -4.002], [-10.006, 1.415, -2.001], [-6.004, 1.415, -2.001], [-2.001, 1.415, -2.001], [-8.005, 0.0, -2.001], [-4.002, 0.0, -2.001], [0.0, 0.0, -2.001], [-8.005, 4.245, 0.0], [-4.002, 4.245, 0.0], [0.0, 4.245, 0.0], [-6.004, 2.83, 0.0], [-2.001, 2.83, 0.0], [-10.006, 2.83, 0.0], [-6.004, 1.415, 2.001], [-2.001, 1.415, 2.001], [-10.006, 1.415, 2.001], [-4.002, 0.0, 2.001], [0.0, 0.0, 2.001], [-8.005, 0.0, 2.001], [-4.002, 4.245, 4.002], [0.0, 4.245, 4.002], [-8.005, 4.245, 4.002], [-2.001, 2.83, 4.002], [-10.006, 2.83, 4.002], [-6.004, 2.83, 4.002], [-2.001, 1.415, 6.004], [-10.006, 1.415, 6.004], [-6.004, 1.415, 6.004], [0.0, 0.0, 6.004], [-8.005, 0.0, 6.004], [-4.002, 0.0, 6.004], [-8.006, 4.223, 7.927], [-3.984, 4.218, 7.996], [-0.022, 4.22, 7.998], [-6.012, 2.85, 7.98], [-10.004, 2.852, 7.98], [-2.003, 2.804, 8.051], [-8.007, 5.794, 9.722], [-4.074, 5.759, 9.854], [-11.94, 5.764, 9.858], [-6.035, 1.488, 10.018], [-9.975, 1.489, 10.018], [-2.006, 1.371, 10.306], [-11.417, 4.378, 11.842], [-8.01, 4.423, 11.833], [-4.607, 4.383, 11.846], [-6.428, 0.758, 12.9], [-9.59, 0.759, 12.896], [-3.36, 0.839, 12.942], [-0.669, 0.826, 12.944], [-9.561, 3.306, 13.716], [-6.46, 3.309, 13.72], [-0.593, 3.346, 13.866], [-3.432, 3.348, 13.873], [-8.01, 1.771, 14.057], [-11.071, 1.773, 14.112], [-4.957, 1.775, 14.122], [-2.013, 1.795, 14.254], [-8.009, 5.242, 14.58], [-11.043, 5.244, 14.618], [-4.981, 5.245, 14.63], [-2.011, 5.254, 14.718], [-8.011, 3.05, 15.296], [-11.029, 3.049, 15.35], [-4.999, 3.049, 15.362], [-2.012, 3.053, 15.474], [-6.507, 1.391, 15.71], [-9.514, 1.39, 15.702], [-3.518, 1.391, 15.798], [-0.505, 1.391, 15.79], [-9.507, 4.227, 16.509], [-0.504, 4.234, 16.577], [-3.521, 4.232, 16.587], [-6.512, 4.225, 16.519], [-11.003, 0.196, 16.913], [-2.015, 0.198, 16.968], [-5.023, 0.196, 16.933], [-8.008, 0.198, 16.89], [-11.002, 2.402, 17.569], [-2.015, 2.4, 17.621], [-5.023, 2.403, 17.593], [-8.007, 2.403, 17.547], [-11.0, 4.602, 18.182], [-2.015, 4.603, 18.227], [-5.025, 4.606, 18.212], [-8.007, 4.604, 18.171], [-9.501, 0.587, 18.563], [-0.506, 0.581, 18.595], [-3.522, 0.582, 18.616], [-6.514, 0.588, 18.584], [-9.501, 3.411, 19.384], [-0.51, 3.41, 19.404], [-3.523, 3.416, 19.437], [-6.51, 3.417, 19.417], [-11.008, 1.771, 19.772], [-2.024, 1.771, 19.816], [-5.017, 1.773, 19.828], [-7.998, 1.775, 19.787], [-11.007, 5.229, 20.38], [-2.021, 5.231, 20.432], [-5.016, 5.233, 20.454], [-8.0, 5.232, 20.408], [-11.008, 3.027, 21.032], [-2.021, 3.025, 21.086], [-5.016, 3.027, 21.11], [-8.0, 3.025, 21.067], [-9.501, 1.399, 21.414], [-0.513, 1.401, 21.423], [-3.516, 1.395, 21.492], [-6.511, 1.393, 21.483]]}, "structure_relaxed_in_r2scan": {"lattice_angstrom": [[0.0, 5.66, 0.0], [-12.007, 0.0, 0.0], [-1.012, -2.826, 38.056]], "species": ["V", "V", "V", "V", "B", "B", "B", "B", "V", "V", "V", "V", "B", "B", "B", "B", "V", "V", "V", "V", "V", "V", "V", "V", "Te", "Te", "Te", "Te", "Te", "Te", "Be", "Be", "Be", "Be", "Be", "Be", "Te", "Te", "Te", "Te", "Te", "Te", "Be", "Be", "Be", "Te", "Te", "Te", "Be", "Be", "Be", "Te", "Te", "Te", "Be", "Be", "Be", "Te", "Te", "Te", "Be", "Be", "Be", "Te", "Te", "Te", "Be", "Be", "Be", "Te", "Te", "Te", "Be", "Be", "Be", "Te", "Te", "Te", "Be", "Be", "Be", "Te", "Te", "Te", "Be", "Be", "Be", "Be", "Be", "Be", "Te", "Te", "Te", "Te", "Te", "Te", "V", "V", "V", "V", "V", "V", "V", "V", "B", "B", "B", "B", "V", "V", "V", "V", "B", "B", "B", "B", "V", "V", "V", "V", "V", "V", "V", "V", "B", "B", "B", "B", "V", "V", "V", "V", "B", "B", "B", "B", "V", "V", "V", "V", "V", "V", "V", "V", "B", "B", "B", "B", "V", "V", "V", "V", "B", "B", "B", "B", "V", "V", "V", "V"], "cartesian_positions_angstrom": [[-11.5, 1.386, -15.849], [-8.494, 1.386, -15.858], [-5.504, 1.383, -15.778], [-2.493, 1.386, -15.77], [-9.997, 3.043, -15.514], [-7.008, 3.032, -15.404], [-0.983, 3.032, -15.394], [-4.0, 3.029, -15.348], [-9.996, 5.244, -14.756], [-0.979, 5.234, -14.667], [-7.013, 5.235, -14.679], [-3.999, 5.23, -14.627], [-9.994, 1.792, -14.332], [-7.057, 1.764, -14.179], [-0.935, 1.762, -14.17], [-4.0, 1.758, -14.124], [-11.425, 3.328, -13.904], [-8.568, 3.332, -13.907], [-5.546, 3.305, -13.778], [-2.453, 3.306, -13.779], [-11.302, 0.84, -12.996], [-8.683, 0.871, -12.981], [-5.579, 0.675, -13.005], [-2.422, 0.672, -13.001], [-7.456, 4.416, -11.856], [-4.0, 4.402, -11.841], [-0.542, 4.409, -11.854], [-10.001, 1.368, -10.249], [-5.974, 1.501, -10.012], [-2.027, 1.501, -10.012], [-7.933, 5.764, -9.846], [-0.066, 5.765, -9.851], [-4.0, 5.802, -9.771], [-10.004, 2.819, -8.059], [-5.991, 2.858, -7.984], [-2.011, 2.858, -7.984], [-8.015, 4.227, -7.982], [-11.994, 4.228, -7.984], [-4.001, 4.246, -7.94], [-2.001, 1.415, -6.004], [-10.006, 1.415, -6.004], [-6.004, 1.415, -6.004], [0.0, 0.0, -6.004], [-8.005, 0.0, -6.004], [-4.002, 0.0, -6.004], [0.0, 4.245, -4.002], [-8.005, 4.245, -4.002], [-4.002, 4.245, -4.002], [-10.006, 2.83, -4.002], [-6.004, 2.83, -4.002], [-2.001, 2.83, -4.002], [-10.006, 1.415, -2.001], [-6.004, 1.415, -2.001], [-2.001, 1.415, -2.001], [-8.005, 0.0, -2.001], [-4.002, 0.0, -2.001], [0.0, 0.0, -2.001], [-8.005, 4.245, 0.0], [-4.002, 4.245, 0.0], [0.0, 4.245, 0.0], [-6.004, 2.83, 0.0], [-2.001, 2.83, 0.0], [-10.006, 2.83, 0.0], [-6.004, 1.415, 2.001], [-2.001, 1.415, 2.001], [-10.006, 1.415, 2.001], [-4.002, 0.0, 2.001], [0.0, 0.0, 2.001], [-8.005, 0.0, 2.001], [-4.002, 4.245, 4.002], [0.0, 4.245, 4.002], [-8.005, 4.245, 4.002], [-2.001, 2.83, 4.002], [-10.006, 2.83, 4.002], [-6.004, 2.83, 4.002], [-2.001, 1.415, 6.004], [-10.006, 1.415, 6.004], [-6.004, 1.415, 6.004], [0.0, 0.0, 6.004], [-8.005, 0.0, 6.004], [-4.002, 0.0, 6.004], [-8.005, 4.247, 7.937], [-3.991, 4.228, 7.978], [-0.013, 4.23, 7.981], [-6.015, 2.861, 7.979], [-9.996, 2.861, 7.98], [-2.002, 2.821, 8.055], [-8.006, 5.804, 9.765], [-4.072, 5.768, 9.838], [-11.94, 5.77, 9.845], [-6.033, 1.504, 10.006], [-9.978, 1.504, 10.005], [-2.005, 1.371, 10.239], [-11.462, 4.407, 11.836], [-8.006, 4.4, 11.825], [-4.551, 4.416, 11.839], [-6.427, 0.677, 12.985], [-9.583, 0.675, 12.981], [-3.326, 0.878, 12.958], [-0.708, 0.832, 12.981], [-9.554, 3.307, 13.76], [-6.46, 3.306, 13.758], [-0.581, 3.328, 13.885], [-3.439, 3.333, 13.888], [-8.006, 1.759, 14.104], [-11.071, 1.762, 14.15], [-4.95, 1.766, 14.16], [-2.013, 1.793, 14.311], [-8.008, 5.232, 14.607], [-11.028, 5.235, 14.647], [-4.993, 5.237, 14.659], [-2.01, 5.245, 14.735], [-8.007, 3.03, 15.328], [-11.024, 3.033, 15.374], [-4.999, 3.034, 15.384], [-2.009, 3.044, 15.493], [-6.502, 1.386, 15.758], [-9.513, 1.388, 15.75], [-3.513, 1.389, 15.838], [-0.506, 1.388, 15.828], [-9.505, 4.217, 16.532], [-0.504, 4.228, 16.591], [-3.515, 4.228, 16.6], [-6.509, 4.216, 16.542], [-11.003, 0.182, 16.933], [-2.013, 0.181, 16.988], [-5.018, 0.184, 16.953], [-8.004, 0.183, 16.917], [-11.002, 2.395, 17.586], [-2.013, 2.394, 17.641], [-5.019, 2.396, 17.608], [-8.004, 2.394, 17.568], [-10.998, 4.594, 18.2], [-2.012, 4.598, 18.243], [-5.021, 4.596, 18.229], [-8.005, 4.594, 18.192], [-9.498, 0.572, 18.579], [-0.502, 0.57, 18.613], [-3.523, 0.571, 18.633], [-6.512, 0.572, 18.6], [-9.495, 3.401, 19.401], [-0.509, 3.4, 19.421], [-3.521, 3.402, 19.455], [-6.507, 3.402, 19.434], [-11.006, 1.768, 19.791], [-2.021, 1.765, 19.834], [-5.013, 1.765, 19.842], [-7.997, 1.767, 19.805], [-11.005, 5.225, 20.394], [-2.016, 5.226, 20.448], [-5.014, 5.225, 20.466], [-8.0, 5.226, 20.426], [-11.006, 3.012, 21.046], [-2.015, 3.014, 21.101], [-5.014, 3.015, 21.117], [-8.001, 3.016, 21.081], [-9.503, 1.399, 21.435], [-0.507, 1.399, 21.443], [-3.513, 1.389, 21.502], [-6.509, 1.387, 21.492]]}}], "notes_on_the_results": {"notes": ["in cell 1 the two interfaces together are rich in the semiconductor's anions, as the search could choose among a face's endings and add atoms; a real contact with fewer to draw on could have another barrier", "the search could add or remove atoms at the chemical potentials given, as if from a reservoir, and the interface energy includes what that gained; had the two crystals been their only source, with pure elements left over, the same cells would give 3.19 J/m², or less if those elements reacted in turn"]}, "run_times": ["structure search with the learned potential PET-MAD, 3 runs (112 to 172 atoms): 935 to 1,234 s each on 16 vCPUs (AMD EPYC).", "r²SCAN relaxation in our DFT code (160 atoms): 153 s on 16 vCPUs (AMD EPYC).", "r²SCAN single point in our DFT code (160 atoms): 631 s on 16 vCPUs (AMD EPYC)."]}